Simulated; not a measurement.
{"title": "Mg in place of Ga, by its depth in GaP(110)", "sort": "surface segregation", "process": "epitaxy on GaP from the vapour, or its doping, pretreatment or contamination", "equation": "Mg (deep) + Ga (shallow) → Mg (shallow) + Ga (deep)", "surface": "GaP(110): unreconstructed, and the face of cleavage rather than the usual one of growth. It is clean.", "series": [{"series": "surface segregation, as the dopant changes (its sublattice: cation sites; crystal: GaP; face: (110); cover: none)", "what_changes": "the dopant", "here": "Mg"}, {"series": "surface segregation, as the crystal changes (dopant: Mg; its sublattice: cation sites; face: (110); cover: none)", "what_changes": "the crystal", "here": "GaP"}], "method": {"slab": "The slab has 9 atomic layers, and was built at the bulk's r²SCAN+rVV10 lattice constants. Its lowest layer is held, as is the underside's ending of H. The top's reconstruction and cover were chosen, and weren't tested against others. The dopant was relaxed from the lattice's sites. No other form, such as an interstitial, was searched for. For this record DFT relaxed all but the 24 held atoms of the slab's 120 (Ga₅₃MgP₅₄H₁₂), in a periodic cell of 11.53 by 10.87 Å at 90° (1.25 nm²) that is 30 Å high.", "dft": "Plane-wave PAW DFT in our DFT code, with a cutoff of 510 eV (around which the plane waves fade out), a 2×2 mesh of k-points shifted from Γ by 0.5 and 0.5 of a step, Gaussian smearing of 0.02 eV and a dipole correction. Structures were converged on r²SCAN+rVV10's own forces, to 0.03 eV/Å unless a doubt says otherwise, by our optimiser, in which a learned potential only chooses the next point. Each energy is then a single point with a search for lower electronic states, magnetic ones included. The values in HSE06-D3(BJ), rev-vdW-DF2 and RPBE are such single points on r²SCAN+rVV10's structures, and not those methods' own minima or saddles. RPBE has no dispersion term, so can put a state that dispersion binds, as it does a large adsorbed molecule, far too high.", "search": "Each slab was relaxed by DFT from the built lattice, with no search for rebuilt forms, so a lower form may exist."}, "known_errors": ["This sort of step missed our check against measurements. Against 6 measured segregation enthalpies on Si(001) and Ge(001), r²SCAN+rVV10 was off by 0.29 eV on average (53% of their mean size), and too low in 4. On the same structures the error was 0.30 eV (53%) in HSE06-D3(BJ), 0.26 eV (47%) in rev-vdW-DF2, 0.28 eV (51%) in RPBE. Of 9 differences over 0.3 eV between those cases, r²SCAN+rVV10 had the right sign in 8, and was off by 0.39 eV (72%) on average. The references are all one laboratory's, from growth that may not have reached equilibrium, and no compound was checked.", "On our structures, mostly of non-metals, VASP's single points repeated 133 of r²SCAN+rVV10's barriers to 0.008 eV on average (1% of their mean size), and 159 reaction energies to 0.012 eV (1%). A finer k-mesh moved such values by under 0.01 eV on average (under 1%), and by 0.17 eV at most.", "Segregation energies can depend more on the k-mesh than that average, where the dopant gives a carrier. A dopant can also give its carrier to the surface's own states, and its energy then needn't have levelled off by the deep reference's layer.", "Energies are electronic ones, extrapolated to no smearing, with no zero-point, thermal or entropy terms and no spin–orbit coupling. They hold for this slab and coverage, and the slab's size wasn't varied for this case."], "values": [{"quantity": "segregation energy to the top atomic layer", "definition": "The neutral slab's energy with the Mg atom there, less that with it in the sixth atomic layer, so it's negative where the shallower site is favoured. There is one Mg atom to 125 Å² of the face, so neither state is the dilute bulk's.", "eV": {"r²SCAN+rVV10": -0.44, "HSE06-D3(BJ)": -0.64, "rev-vdW-DF2": -0.23, "RPBE": -0.17}, "agreement": "The slab's 3 methods with dispersion agree on the sign, and span 0.41 eV, or 93% of r²SCAN+rVV10's value. RPBE, without dispersion, has the same sign as r²SCAN+rVV10."}, {"quantity": "segregation energy to the second atomic layer", "definition": "As for the value before, at this site.", "eV": {"r²SCAN+rVV10": -0.23, "HSE06-D3(BJ)": -0.21, "rev-vdW-DF2": -0.19, "RPBE": -0.19}, "agreement": "The slab's 3 methods with dispersion agree on the sign, and span 0.04 eV, or 17% of r²SCAN+rVV10's value. RPBE, without dispersion, has the same sign as r²SCAN+rVV10."}, {"quantity": "segregation energy to the third atomic layer", "definition": "As for the value before, at this site.", "eV": {"r²SCAN+rVV10": -0.07, "HSE06-D3(BJ)": -0.08, "rev-vdW-DF2": -0.03, "RPBE": -0.02}, "agreement": "The slab's 3 methods with dispersion agree on the sign, and span 0.05 eV."}, {"quantity": "segregation energy to the fourth atomic layer", "definition": "As for the value before, at this site.", "eV": {"r²SCAN+rVV10": -0.02, "HSE06-D3(BJ)": -0.03, "rev-vdW-DF2": -0.01, "RPBE": -0.01}, "agreement": "The slab's 3 methods with dispersion agree on the sign, and span 0.02 eV."}], "notes": ["HSE06-D3(BJ)'s values are less sure, since the program warned of the state “Mg in the second atomic layer”, the state “Mg in the third atomic layer”, the state “Mg in the fourth atomic layer” and the state “Mg in the sixth atomic layer” (gap may close)."], "states": {"about": "All of these are r²SCAN+rVV10's, unless a key names another method. An atom's number is its place in the cell, and a bonded neighbour is any atom within about 1.3 times the sum of the covalent radii, which at a saddle can be a mere contact. Atoms' moments are Hirshfeld's. A slab's gap and edges are those of the whole thin slab at its k-points, surface states and underside included, so they aren't the material's own. Those points omit Γ, so they can overstate even the slab's gap, and serve only to compare states. The dipole is the whole cell's, and is positive where its positive end is on top.", "each": [{"state": "Mg in the top atomic layer", "formula": "Ga₅₃MgP₅₄H₁₂", "forms_relaxed_by_dft": 1, "bonded_neighbours_Å": {"Mg5": "P2 2.42, P17 2.48, P3 2.51"}, "bader_charges_e": {"Mg5": 1.58}, "moments_muB": {"cell": 1.0, "P3": 0.64}, "gap_eV": {"r²SCAN+rVV10": 0.54, "HSE06-D3(BJ)": 0.97}, "band_edges_from_the_vacuum_eV": {"r²SCAN+rVV10": {"highest_filled": -5.47, "lowest_empty": -4.93}, "HSE06-D3(BJ)": {"highest_filled": -5.68, "lowest_empty": -4.7}}, "dipole_e_Å": -0.12, "positions_Å": "P2 3.63 0.93 23.01; P3 7.72 1.35 22.62; Mg5 5.47 2.45 22.62; P17 5.78 4.02 20.73"}, {"state": "Mg in the second atomic layer", "formula": "Ga₅₃MgP₅₄H₁₂", "forms_relaxed_by_dft": 1, "bonded_neighbours_Å": {"Mg14": "P22 2.48, P23 2.48, P2 2.54, P26 2.56"}, "bader_charges_e": {"Mg14": 1.61}, "moments_muB": {"cell": 0.89}, "gap_eV": {"r²SCAN+rVV10": 0.05, "HSE06-D3(BJ)": 0.12}, "band_edges_from_the_vacuum_eV": {"HSE06-D3(BJ)": {"highest_filled": -6.06, "lowest_empty": -5.94}}, "dipole_e_Å": -0.46, "positions_Å": "P2 3.84 1.46 23.19; Mg14 3.84 0.06 21.07; P22 1.89 -1.43 20.75; P23 5.80 -1.43 20.75; P26 3.84 1.31 18.84"}, {"state": "Mg in the third atomic layer", "formula": "Ga₅₃MgP₅₄H₁₂", "forms_relaxed_by_dft": 1, "bonded_neighbours_Å": {"Mg29": "P41 2.46, P26 2.47, P27 2.47, P17 2.49"}, "bader_charges_e": {"Mg29": 1.61}, "moments_muB": {"cell": 0.83}, "gap_eV": {"r²SCAN+rVV10": 0.04, "HSE06-D3(BJ)": 0.11}, "band_edges_from_the_vacuum_eV": {"HSE06-D3(BJ)": {"highest_filled": -5.92, "lowest_empty": -5.81}}, "dipole_e_Å": -0.34, "positions_Å": "P17 5.77 4.12 20.89; P26 3.78 1.23 18.84; P27 7.75 1.23 18.84; Mg29 5.77 2.70 18.85; P41 5.77 4.08 16.81"}, {"state": "Mg in the fourth atomic layer", "formula": "Ga₅₃MgP₅₄H₁₂", "forms_relaxed_by_dft": 1, "bonded_neighbours_Å": {"Mg38": "P26 2.46, P46 2.46, P47 2.46, P50 2.47"}, "bader_charges_e": {"Mg38": 1.61}, "moments_muB": {"cell": 0.71}, "gap_eV": {"r²SCAN+rVV10": 0.03, "HSE06-D3(BJ)": 0.1}, "dipole_e_Å": -0.29, "positions_Å": "P26 3.84 1.36 18.94; Mg38 3.84 -0.04 16.92; P46 1.85 -1.48 16.89; P47 5.84 -1.48 16.89; P50 3.84 1.35 14.88"}, {"state": "Mg in the sixth atomic layer", "formula": "Ga₅₃MgP₅₄H₁₂", "forms_relaxed_by_dft": 1, "bonded_neighbours_Å": {"Mg62": "P50 2.46, P70 2.46, P71 2.46, P74 2.46"}, "bader_charges_e": {"Mg62": 1.61}, "moments_muB": {"cell": 0.68}, "gap_eV": {"r²SCAN+rVV10": 0.03, "HSE06-D3(BJ)": 0.1}, "dipole_e_Å": -0.15, "positions_Å": "P50 3.84 1.36 15.07; Mg62 3.84 -0.05 13.05; P70 1.85 -1.49 13.06; P71 5.84 -1.49 13.06; P74 3.84 1.35 11.02"}]}, "run_times": ["r²SCAN+rVV10 relaxation in our DFT code, with the learned potential PET-MAD choosing the steps, 5 runs (120 atoms): 379 to 2,762 s each on 16 vCPUs (AMD EPYC, Intel Xeon).", "r²SCAN+rVV10 single point in our DFT code, with a search for lower electronic states, 5 runs (120 atoms): 276 to 375 s each on 16 vCPUs (AMD EPYC, AMD EPYC 9755, Intel Xeon).", "rev-vdW-DF2 single point in our DFT code, with a search for lower electronic states, 5 runs (120 atoms): 195 to 496 s each on 16 vCPUs (AMD EPYC, AMD EPYC 9755, Intel Xeon).", "RPBE single point in our DFT code, with a search for lower electronic states, 5 runs (120 atoms): 252 to 353 s each on 16 vCPUs (AMD EPYC 9755, Intel Xeon 6975P-C).", "HSE06-D3(BJ) single point in our DFT code, with a search for lower electronic states, 3 runs (120 atoms): 352 to 1,283 s each on 32 vCPUs (AMD EPYC, Intel Xeon).", "HSE06-D3(BJ) single point in our DFT code, with a search for lower electronic states, 2 runs (120 atoms): 27 to 28 s each on one H100."]}